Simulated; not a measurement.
{"property": "core-level binding energies and their shifts (XPS)", "surface": "bare Si₀.₅Ge₀.₅(100), with buckled dimers (p(2×2))", "species": "AsH3 (arsine), adsorbed whole. Its As is bonded to 1 Si of the surface.", "structure_from": "r²SCAN+rVV10 in our DFT code relaxed it, after a search with a learned potential. It's the lowest structure found in which the adsorbate stays whole, but the search also met a lower product of a reaction. In that functional it lies at -0.98 eV from the clean slab and the free adsorbate.", "series": ["Core levels after adsorption of the hydrides of Ge, As, Se and Br on bare Si₀.₅Ge₀.₅(100), with buckled dimers (p(2×2)), changing the element", "Core levels after adsorption of the hydrides of group 15 on bare Si₀.₅Ge₀.₅(100), with buckled dimers (p(2×2)), changing the element", "Core levels after adsorption of AsH3 on the bare (100) faces of group IV, changing the crystal", "Core levels after adsorption of AsH3 on Si₀.₅Ge₀.₅(100), changing how the surface is ended"], "slab": "The slab was cut from the bulk crystal, with 7 atomic layers and an H-capped back. The lowest 2 layers and their H are held. Here its cell has 28 Si, 28 Ge, 19 H and As in all, on 1.22 nm², which makes 0.82 of the added species per nm². The alloy is one random arrangement, with each layer half Ge and every dimer Si–Ge, whereas Ge gathers at a real face.", "definition": "A binding energy is the energy that takes one electron out of that atom's core shell, with the other electrons relaxed and the nuclei held, as in the main line of an X-ray photoelectron spectrum (XPS). It counts from the clean face's vacuum level, with the substrate's own lines held where they are on the clean face, as spectra are aligned in practice. A measured spectrum counts from the sample's Fermi level, and so lies several eV lower, so it's the distances between the lines here, the substrate's included, that compare with one. A shift is this line less the other, so that a positive one is a higher binding energy. Its initial-state part is the change in the depth of the shell's Kohn–Sham level without a hole, and its final-state part is the rest, which is negative where the hole is better screened. Satellites, multiplets and vibrations are left out.", "method": "Plane-wave PAW DFT in VASP 6.6.1, in r²SCAN, HSE06 and PBEsol, all on that one structure, with a cutoff of 450 eV, real-space projectors, Gaussian smearing of 0.05 eV, a shifted 2×2 mesh, and the Coulomb kernel cut off across the vacuum. The PAW files are Si_GW, Ge_d, H and As_GW. Each energy is the difference of two self-consistent total energies, with and without the hole (ΔSCF). The hole is spherical and has no spin, and the rest of the core is frozen. The runs have no spin. The electron leaves the slab. Our own classical correction turns the thin slab, with a hole in every cell, into a thick solid with one hole. It treats the hole as a charge in a layered dielectric (after Komsa and Pasquarello, Phys. Rev. Lett. 110, 095505, 2013), whose permittivity is the slab's own answer to a field in r²SCAN. With a hole the bands' fillings are held, with few or no empty bands, so VASP's warnings of too few bands and of their order are expected. The energy is minimised until a step gains under 3 meV, or for at most 16 steps (twice, if those still gain over 30), in PBEsol from the ground state's orbitals, and then in each other functional from the last one's. That aims at the state which grows out of the ground state, though where the hole pulls an empty level down, electrons can drift into it. Ge's 3d shell is in the valence, so a hole in its 3p shell stands in for one in 3d. HSE06 took one point of that mesh, plus r²SCAN's change from there to the whole mesh. Charges are Bader's, from critic2, and count the hole's own. They're only a rough guide to a shift, since a hole makes its atom's basin swell, and the border between two atoms of one element moves easily. So a species' gain of Bader electrons overstates what the hole draws from the slab, most of all where its atom is bonded to the surface. A bond here is a distance within about 0.4 Å of the sum of two covalent radii.", "scale": "The calculation gives only differences, so each functional is made to match one measured line of each element, which no shift depends on: As 3d5/2 at 41.7 eV from the Fermi level in arsenic (as given by the X-Ray Data Booklet), with HSE06 made to match r²SCAN on AsH3 gas instead; Si 2p3/2 at 107.1 eV in SiH4 gas (our estimate from the 107.3 eV that Ozaki et al., 2016 give for Si 2p, which we take for the doublet's centre); Ge 3d5/2 at 36.85 eV in GeH4 gas (our estimate from the unresolved doublet's 36.9 eV in Perry and Jolly, 1973, on a later calibration). ", "known_errors": "Our lab check was on bare and ended faces of Si, Ge, diamond and SiC, small organic molecules on Si and Ge, and bare III–V faces. r²SCAN missed 31 measured shifts between two lines of one element in one sample by 0.12 eV on average, or 25% of their mean size (HSE06 by 0.12 eV and PBEsol by 0.14 eV), and by 0.6 at most, and had the right sign in 24 of the 25 of 0.2 eV or more. It missed 6 distances between lines of unlike elements by 0.17 eV on average, or 0.06% (HSE06 by 0.16 eV and PBEsol by 0.24 eV), and by 0.3 at most. In a change of those from one species or surface to another it missed by 0.23 eV, or 25% of the changes' mean size. That met our own marks. It had no case like this one, with such a species on this sort of substrate, so these values' errors may be larger. The scale of As is set in a metallic crystal, and carries over to other materials less well. On such scales r²SCAN's binding energies of gases were off from measurements by -0.1 to +0.1 eV for Sn, -1.2 to -0.3 eV for Ti, -1.1 to -0.3 eV for Cr, +0.3 to +0.4 eV for Fe and +0.2 to +0.9 eV for Co (at most 0.3%), and no other element was tested. A distance between such a line and another element's has that error too, and shifts between like compounds should be surer. On the molecules by which we chose the PAW files, r²SCAN's shifts differed on average from those of all-electron PySCF, whose whole core relaxes, by 0.07 eV for As (3%; 3 molecules; 0.03 eV in the final-state part alone), 0.18 eV for Si (7%; 6 molecules; 0.11 eV in the final-state part alone) and 0.04 eV for Ge (1%; 5 molecules; 0.10 eV in the final-state part alone). In tests on a few insulators and semiconductors, a line moved by 0.03 eV on average and 0.16 at most with the holes twice as far apart, at the same coverage (21 holes, in PBEsol); by 0.03 eV on average and 0.10 at most with a thicker slab (9 holes, in PBEsol); by 0.01 eV on average and 0.08 at most with a finer k-mesh (15 holes, in PBEsol); by 0.03 eV on average and 0.13 at most with a cutoff of 600 eV and exact projectors (9 holes, in r²SCAN). Between our thin slabs of one compound, the distance of the substrate's own lines from each other varies by up to about 0.4 eV (0.7 in SrTiO₃). No shift of a surface species from a free molecule was checked against measurements, and such a one also has the error of the face's vacuum level. The lines are for this coverage, and include the field of the species in the other cells. In three PBEsol tests outside metals, a quarter of the coverage moved a line by 0.14 to 0.37 eV, or 14 to 27% of the species' change to the vacuum level. A line also depends on its structure: bonds 0.02 Å shorter moved one molecule's Hf 4f by 0.22 eV.", "substrate": {"about": "Its own lines are of a hole on one atom near the clean slab's middle, which is only 4 Å under its outermost atoms, moved by their initial-state shifts to the mean of that element's atoms there.", "binding_energy_eV": {"Si 2p3/2": {"r²SCAN": 104.21, "HSE06": 104.23, "PBEsol": 104.29}, "Ge 3d5/2": {"r²SCAN": 33.92, "HSE06": 33.94, "PBEsol": 33.93}}, "standard_deviation_of_those_atoms'_levels_in_r²SCAN_eV": {"Si": 0.13, "Ge": 0.08}, "electronic_permittivity_in_the_slab's_middle_in_r²SCAN": 13.7, "change_of_the_vacuum_level_from_the_clean_face's_in_r²SCAN_eV": -0.69}, "lines": [{"line": "As 3d5/2", "atom": "As1", "which_is": "As in AsH3, bonded to 3 H, and to Si of the surface", "atoms_like_it_with_itself": 1, "bond_lengths_ang": {"H": [1.5, 1.5, 1.51], "surface Si": [2.42]}, "height_over_the_clean_face's_outermost_heavy_atom_ang": 1.4, "binding_energy_eV": {"r²SCAN": 48.49, "HSE06": 48.51, "PBEsol": 48.24}, "shifts": [{"from": "free AsH3's As bonded to 3 H", "eV": {"r²SCAN": -0.46, "HSE06": -0.44, "PBEsol": -0.66}, "initial-state_part_in_r²SCAN_eV": 2.43, "final-state_part_in_r²SCAN_eV": -2.89}], "in_r²SCAN": {"bader_charge_without_and_with_the_hole_e": [0.56, 0.3], "species'_gain_of_bader_electrons_with_the_hole": 0.49, "correction_for_the_hole's_images_already_included_eV": 2.45}}, {"line": "Si 2p3/2", "atom": "Si2", "which_is": "surface Si bonded to Si and 2 Ge, and to As of the species", "atoms_like_it_with_itself": 1, "bond_lengths_ang": {"Si": [2.35], "Ge": [2.41, 2.51], "species As": [2.42]}, "height_over_the_clean_face's_outermost_heavy_atom_ang": -0.7, "binding_energy_eV": {"r²SCAN": 104.7, "HSE06": 104.75, "PBEsol": 104.76}, "shifts": [{"from": "the substrate's own line", "eV": {"r²SCAN": 0.49, "HSE06": 0.53, "PBEsol": 0.47}, "initial-state_part_in_r²SCAN_eV": 0.38, "final-state_part_in_r²SCAN_eV": 0.11}], "in_r²SCAN": {"bader_charge_without_and_with_the_hole_e": [0.2, -0.58], "correction_for_the_hole's_images_already_included_eV": 2.27}}], "agreement_of_the_functionals": {"shifts_whose_sign_they_agree_on": 2, "shifts_whose_sign_they_disagree_on": 0, "their_mean_span": "0.14 eV, or 29% of the shifts' mean size"}, "clean_face's_top_atoms'_binding_energies_in_r²SCAN_eV": ["Si bonded to 3 Ge, 0.9 Å deep: 104.36", "Si bonded to Si and 2 Ge, 0.9 Å deep: 104.31", "Si bonded to 2 Si and Ge, 0.9 Å deep: 104.28", "Si bonded to Si and 3 Ge, 1.6 Å deep: 104.17"], "structure": {"about": "In Å, with z along the outward normal. The atoms with lines are numbered, and the rest of the species and the slab's nearest atoms follow.", "cell_ang": [[11.067, 0.0, 0.0], [0.0, 11.067, 0.0], [0.0, 0.0, 22.0]], "atoms": ["As1 0.00 0.00 0.00", "Si2 -0.89 0.93 -2.05", "H 0.70 0.96 0.92", "H -0.93 -0.68 0.96", "H 1.07 -1.06 -0.18", "Si -1.78 -0.98 -3.09", "Ge 1.12 1.89 -2.97", "Ge -2.68 2.55 -1.35", "Ge 2.86 -2.88 -1.45", "Si -3.02 0.36 -4.57", "Ge -0.24 3.16 -4.55", "Ge -1.72 4.32 -2.88"]}, "run_times": ["the ground state of a slab in VASP, in PBEsol and then r²SCAN, with its answer to a field (76 atoms): 898 s on 16 vCPUs (AMD EPYC).", "the ground state of a slab in VASP, in PBEsol and then r²SCAN and then HSE06 (76 atoms): 1,304 s on 16 vCPUs (AMD EPYC).", "a core hole of a slab in VASP, in PBEsol and then r²SCAN, 2 runs (76 atoms): 357 to 453 s each on 16 vCPUs (AMD EPYC).", "a core hole of a slab in VASP, in PBEsol and then r²SCAN and then HSE06, 2 runs (76 atoms): 655 to 734 s each on 16 vCPUs (AMD EPYC, Intel Xeon)."]}